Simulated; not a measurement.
{"formula": "Pt2IrS6", "space_group": "C2/m", "property": "orbital make-up of the electronic states", "method": {"name": "r²SCAN+rVV10, with Löwdin's projections of the states", "program": "our DFT code", "known_error": "In our tests on 61 crystals, our DFT code and VASP agreed within 0.05 eV on a centre and 1 point on a share nine times in ten, but another choice of orbitals often changes a share by 10 to 60% of itself, and typically moves a centre by 0.1 eV, or by 0.3 for an early metal's d and 0.7 for a metal's p."}, "notes": ["Our DFT code projects the states on free atoms' orbitals, made orthogonal by Löwdin's method, and our own script averages over energy, so counts and shares are approximate.", "A shell's centre is the mean energy of the middle 80% of its filled states, over all its element's atoms, and its marks are the means around their 10% and 90% points. Its count includes its share of the bonds, so a formally empty shell has one too.", "Energies are from the Fermi level, and states are counted down to −12 eV, or −17 for S 3p. A shell may have gaps between its marks, so its centre is a mean and needn't be a level. Weight in a distant band can pull a mark far out, and the centre too.", "Densities of states are of both spins, and are converged to about 5%, except beside narrow peaks and in dips. Those at the Fermi level are averaged over about 0.1 eV, so beside a steep edge they take in its tail.", "The rest of the states lies in shells that aren't named, such as most elements' outer s, or in no orbital, as between the atoms. Most metals' empty p shells aren't projected on, so their neighbours' counts and shares take in part of that weight.", "These states are calculated without spin–orbit coupling, which would split Ir 5d and Pt 5d."], "values": {"filled_shells": {"Pt 5d": {"electrons_per_atom": 8.2, "centre_eV": -4.1, "lower_mark_eV": -6.2, "upper_mark_eV": -1.6}, "Ir 5d": {"electrons_per_atom": 7.4, "centre_eV": -2.76, "lower_mark_eV": -5.7, "upper_mark_eV": -0.4}, "S 3p": {"electrons_per_atom": 4.4, "centre_eV": -3.49, "lower_mark_eV": -6.3, "upper_mark_eV": -0.7}}, "states_at_the_fermi_level_per_eV_per_atom": 0.45, "mean_states_per_eV_per_atom_in_ranges_from_the_fermi_level": {"−1.5 to 0 eV": 0.8, "−0.3 to 0 eV": 0.47, "0 to 0.3 eV": 0.33, "0 to 1.5 eV": 0.12}, "shares_at_the_fermi_level_percent": {"S 3p": 65, "Ir 5d": 25, "Pt 5d": 7, "the rest": 3}, "states_at_the_fermi_level_per_eV_per_atom_of_its_element": {"Pt 5d": 0.14, "Ir 5d": 1.0, "S 3p": 0.44}}, "structure": {"cell": {"a": 10.842, "b": 3.522, "c": 9.784, "beta": 112.65}, "sites": [["Pt", "4i", 0.3325, 0, 0.6666], ["Ir", "2a", 0, 0, 0], ["S", "4i", 0.008, 0, 0.2448], ["S", "4i", 0.3269, 0, 0.4193], ["S", "4i", 0.3427, 0, 0.914]], "relaxed_in": "r²SCAN+rVV10", "starting_structure": "a calculated one from the Alexandria database"}, "ground_state": {"method": "r²SCAN+rVV10", "program": "our DFT code", "energy_above_hull_meV_per_atom": 83, "magnetic_order": "none"}, "notes_on_the_results": {"notes": ["Within 1.5 eV of the Fermi level the density of states, per eV and atom and averaged over about 0.1 eV, is highest (1.06) at −1.20 eV. It stays above half of that from −2.98 to −0.28 eV, which reaches beyond those 1.5 eV. Unaveraged, it is under 0.002, as in a gap or a very light band, from about +0.48 to +1.18 eV."]}, "run_times": {"this_property": ["Our DFT code, r²SCAN+rVV10 single point with density of states (9 atoms, 11×11×11 k-mesh, 20×20×20 k-mesh for the density of states): 86 s on 16 vCPUs (AMD EPYC)."]}}